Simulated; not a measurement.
{"formula": "Ti2MnIr2CuGa2", "space_group": "P-4m2", "property": "Mössbauer parameters", "of": {"nucleus": "193Ir"}, "method": {"name": "r²SCAN", "program": "dft", "known_error": "These runs use the DFT code's usual PAW data, as the ground state did."}, "notes": ["The hyperfine field rests on the calculated magnetic order, leaves out its orbital and dipolar parts, which can be as large, and isn't given as a value. It has hardly been tested at this nucleus, and may be several times off.", "Spin–orbit coupling is left out, which can move the gradients at and beside Ir. In our tests it moved some heavy elements' by next to nothing, and Bi's in Bi₂Se₃ by over half.", "The gradients are those of the magnetic state, whose order, uneven filling of the orbitals or slight distortion can give a site a gradient or an asymmetry that the structure's symmetry forbids.", "The remaining notes are on the crystal's structure and ground state.", "r²SCAN can give a metal moments that are too large, or that the real one lacks, and can choose the wrong order."], "values": {"sites": {"Ir1": {"isomer_shift_mm_per_s": 0.68, "quadrupole_splitting_mm_per_s": -0.3, "Vzz_1e21_V_per_m2": -1.8, "asymmetry": 0.62, "Vzz_axis": "along c", "contact_hyperfine_field_T": null}, "Ir2": {"isomer_shift_mm_per_s": 0.91, "quadrupole_splitting_mm_per_s": -0.77, "Vzz_1e21_V_per_m2": -4.94, "asymmetry": 0.16, "Vzz_axis": "along c", "contact_hyperfine_field_T": null}}, "mean_isomer_shift_mm_per_s": 0.8}, "structure": {"cell": {"a": 4.097, "c": 6.716}, "sites": [["Ti", "2g", 0, 0.5, 0.2572], ["Mn", "1a", 0, 0, 0], ["Ir", "1b", 0.5, 0.5, 0], ["Ir", "1d", 0, 0, 0.5], ["Cu", "1c", 0.5, 0.5, 0.5], ["Ga", "2g", 0, 0.5, 0.7455]], "relaxed_in": "r²SCAN", "starting_structure": "a calculated one from the Open Quantum Materials Database"}, "ground_state": {"method": "r²SCAN", "program": "dft", "energy_above_hull_meV_per_atom": 54, "magnetic_order": "antiferromagnetic"}, "notes_on_the_results": {"notes": ["The parameters are for atoms at rest. Velocities are for the γ ray of 73 keV. The splitting has the sign of eQVzz, for the ground level's tabulated quadrupole moment Q of +751 mb (Stone, IAEA, INDC(NDS)-0833, 2021). A site's number counts its element's sites in the structure's order.", "At Ir1 the calculation gives a contact hyperfine field of zero.", "At Ir2 the calculation gives a contact hyperfine field of size 23.2 T.", "By Löwdin's projections in the DFT code, Ir1's d orbitals hold 8.05 electrons, and dxy + dx²−y² − (dxz + dyz)/2 − dz² is −0.01, with z along the axis of Vzz; Ir2's d orbitals hold 8.07 electrons, and dxy + dx²−y² − (dxz + dyz)/2 − dz² is 0.00, with z along the axis of Vzz. These counts move charge from anions to cations, so they compare only between sites with like neighbours, and to about 0.03 electron. A positive imbalance makes Vzz more positive, but uneven p orbitals, which aren't counted, often outweigh it.", "The isomer shift is against Ir metal, from the density at the nucleus by a straight line that is fitted to the measured shifts of 7 sites. So few sites make the known error itself unsure, and five of them are complex ions, which we calculated in salts of our own choice."]}, "run_times": {"this_property": ["r²SCAN single point with electric field gradients (16 atoms, 840 k-points, spin-polarised): 1.9 min on 16 vCPUs (Intel Xeon).", "r²SCAN single point with electric field gradients on a coarser k-mesh as a check (16 atoms, 360 k-points, spin-polarised): 2.2 min on 16 vCPUs (Intel Xeon).", "r²SCAN single point (16 atoms, 360 k-points, spin-polarised): 74 s on 16 vCPUs (AMD EPYC).", "Together these used 85 vCPU-minutes."]}}